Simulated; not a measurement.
{"series": "Core levels after adsorption of CF3 on Ru(0001)", "what_changes": "how the surface is ended", "about": "These values are gathered from the members' own records, and the series may have further members that aren't given here. A pair of members is compared in the methods that have both. The methods disagree on it if two put it in opposite orders, each by more than any stated margin, and it's otherwise too close to tell if one is within that margin. Signs are counted likewise. A percentage is null where the mean size is within the margin. Agreement between methods doesn't show that they're right.", "quantities": [{"quantity": "C 1s binding energy from the Fermi level, in eV", "methods_and_checks": ["Plane-wave PAW DFT in VASP 6.6.1, as the difference of total energies with and without a core hole, corrected on a surface for the hole's periodic images. Each functional takes the same structure, which r²SCAN+rVV10 in our DFT code relaxed, mostly from a learned potential's proposal. Each element's binding energies are tied to one measured line, so the functionals' agreement on their size shows little, and it's their changes between members that test them. The runs have a frozen core, and on our test molecules r²SCAN's 2p shifts of Al, Si, P and S were on average 6 to 7% larger than all-electron PySCF's, by up to 0.6 eV, and some metals' were off by as large a share or more. A small shift whose initial- and final-state parts nearly cancel can be off by a larger one. A member with unlike atoms of an element gives the sort that its note names. Unless the quantity names an element, that atom can be of another element from one member to the next, as the one that binds comes first. Outside metals each face has its own zero, its vacuum level, so a change of binding energy between faces includes that of their potentials, and spectra wouldn't show it as it stands. Members can differ in their site and coverage, and their own records have the known errors."], "members": [{"member": "bare Ru(0001)", "note": "1s of C in CF3, bonded to 3 F, and to Ru of the surface; its sort is unchecked against measurements", "r²SCAN": 289.49, "RPBE": 289.33, "PBEsol": 289.44}, {"member": "Ru(0001), with a full layer of H in fcc hollows", "note": "1s of C in CF3, bonded to 3 F, and to Ru of the surface; its sort is unchecked against measurements", "r²SCAN": 289.31, "RPBE": 289.19, "PBEsol": 289.34}, {"member": "Ru(0001), with a quarter layer of O in hcp hollows (2×2)", "note": "1s of C in CF3, bonded to 3 F, and to Ru of the surface; its sort is unchecked against measurements", "r²SCAN": 288.96, "RPBE": 288.85, "PBEsol": 288.97}], "agreement": {"margin": 0.1, "all methods": {"on_each_member's_sign": {"agree": 3, "disagree": 0}, "on_each_pair's_order": {"agree": 2, "disagree": 0, "too_close_to_tell": 1}}, "RPBE against r²SCAN": {"on_each_member's_sign": {"agree": 3, "disagree": 0}, "on_each_pair's_order": {"agree": 3, "disagree": 0}, "mean_difference": -0.13, "mean_absolute_difference_as_percent_of_the_mean_size": 0.0, "mean_absolute_difference_in_changes_between_members_as_percent_of_their_mean_size": 9.4}, "PBEsol against r²SCAN": {"on_each_member's_sign": {"agree": 3, "disagree": 0}, "on_each_pair's_order": {"agree": 2, "disagree": 0, "too_close_to_tell": 1}, "mean_difference": -0.00333, "mean_absolute_difference_as_percent_of_the_mean_size": 0.0, "mean_absolute_difference_in_changes_between_members_as_percent_of_their_mean_size": 15.1}}}, {"quantity": "F 1s binding energy from the Fermi level, in eV", "methods_and_checks": ["Plane-wave PAW DFT in VASP 6.6.1, as the difference of total energies with and without a core hole, corrected on a surface for the hole's periodic images. Each functional takes the same structure, which r²SCAN+rVV10 in our DFT code relaxed, mostly from a learned potential's proposal. Each element's binding energies are tied to one measured line, so the functionals' agreement on their size shows little, and it's their changes between members that test them. The runs have a frozen core, and on our test molecules r²SCAN's 2p shifts of Al, Si, P and S were on average 6 to 7% larger than all-electron PySCF's, by up to 0.6 eV, and some metals' were off by as large a share or more. A small shift whose initial- and final-state parts nearly cancel can be off by a larger one. A member with unlike atoms of an element gives the sort that its note names. Unless the quantity names an element, that atom can be of another element from one member to the next, as the one that binds comes first. Outside metals each face has its own zero, its vacuum level, so a change of binding energy between faces includes that of their potentials, and spectra wouldn't show it as it stands. Members can differ in their site and coverage, and their own records have the known errors."], "members": [{"member": "bare Ru(0001)", "note": "1s of F in CF3, bonded to C; its sort is unchecked against measurements", "r²SCAN": 685.86, "RPBE": 685.78, "PBEsol": 685.82}, {"member": "Ru(0001), with a full layer of H in fcc hollows", "note": "1s of F in CF3, bonded to C; its sort is unchecked against measurements", "r²SCAN": 685.97, "RPBE": 685.95, "PBEsol": 686.01}, {"member": "Ru(0001), with a quarter layer of O in hcp hollows (2×2)", "note": "1s of F in CF3, bonded to C; its sort is unchecked against measurements", "r²SCAN": 685.55, "RPBE": 685.55, "PBEsol": 685.58}], "agreement": {"margin": 0.1, "all methods": {"on_each_member's_sign": {"agree": 3, "disagree": 0}, "on_each_pair's_order": {"agree": 3, "disagree": 0}}, "RPBE against r²SCAN": {"on_each_member's_sign": {"agree": 3, "disagree": 0}, "on_each_pair's_order": {"agree": 3, "disagree": 0}, "mean_difference": -0.0333, "mean_absolute_difference_as_percent_of_the_mean_size": 0.0, "mean_absolute_difference_in_changes_between_members_as_percent_of_their_mean_size": 19.0}, "PBEsol against r²SCAN": {"on_each_member's_sign": {"agree": 3, "disagree": 0}, "on_each_pair's_order": {"agree": 3, "disagree": 0}, "mean_difference": 0.01, "mean_absolute_difference_as_percent_of_the_mean_size": 0.0, "mean_absolute_difference_in_changes_between_members_as_percent_of_their_mean_size": 19.0}}}, {"quantity": "shift from the substrate's own line, of a surface atom that the species has changed, in eV", "methods_and_checks": ["Plane-wave PAW DFT in VASP 6.6.1, as the difference of total energies with and without a core hole, corrected on a surface for the hole's periodic images. Each functional takes the same structure, which r²SCAN+rVV10 in our DFT code relaxed, mostly from a learned potential's proposal. Each element's binding energies are tied to one measured line, so the functionals' agreement on their size shows little, and it's their changes between members that test them. The runs have a frozen core, and on our test molecules r²SCAN's 2p shifts of Al, Si, P and S were on average 6 to 7% larger than all-electron PySCF's, by up to 0.6 eV, and some metals' were off by as large a share or more. A small shift whose initial- and final-state parts nearly cancel can be off by a larger one. A member with unlike atoms of an element gives the sort that its note names. Unless the quantity names an element, that atom can be of another element from one member to the next, as the one that binds comes first. Outside metals each face has its own zero, its vacuum level, so a change of binding energy between faces includes that of their potentials, and spectra wouldn't show it as it stands. Members can differ in their site and coverage, and their own records have the known errors."], "members": [{"member": "bare Ru(0001)", "note": "3d5/2 of surface Ru bonded to 9 Ru, and to C of the species; its sort is unchecked against measurements", "r²SCAN": -0.24, "RPBE": -0.24, "PBEsol": -0.23}, {"member": "Ru(0001), with a full layer of H in fcc hollows", "note": "3d5/2 of surface Ru bonded to 3 H and 9 Ru, and to C of the species; its sort is unchecked against measurements", "r²SCAN": -0.05, "RPBE": -0.06, "PBEsol": -0.1}, {"member": "Ru(0001), with a quarter layer of O in hcp hollows (2×2)", "note": "3d5/2 of surface Ru bonded to 9 Ru, and to C of the species; its sort is unchecked against measurements", "r²SCAN": -0.41, "RPBE": -0.39, "PBEsol": -0.38}], "agreement": {"margin": 0.1, "all methods": {"on_each_member's_sign": {"agree": 2, "disagree": 0, "too_close_to_tell": 1}, "on_each_pair's_order": {"agree": 3, "disagree": 0}}, "RPBE against r²SCAN": {"on_each_member's_sign": {"agree": 2, "disagree": 0, "too_close_to_tell": 1}, "on_each_pair's_order": {"agree": 3, "disagree": 0}, "mean_difference": 0.00333, "mean_absolute_difference_as_percent_of_the_mean_size": 4.3, "mean_absolute_difference_in_changes_between_members_as_percent_of_their_mean_size": 8.3}, "PBEsol against r²SCAN": {"on_each_member's_sign": {"agree": 2, "disagree": 0, "too_close_to_tell": 1}, "on_each_pair's_order": {"agree": 3, "disagree": 0}, "mean_difference": -0.00333, "mean_absolute_difference_as_percent_of_the_mean_size": 12.9, "mean_absolute_difference_in_changes_between_members_as_percent_of_their_mean_size": 22.2}}}]}